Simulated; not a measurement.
{"formula": "CdSiAs2", "space_group": "I-42d", "property": "relaxed structure and ground state", "method": {"name": "PBEsol", "program": "VASP 6.6.1", "in_general": "The crystal is relaxed with density functional theory in VASP, a plane-wave PAW code, using PBEsol, a GGA functional, with spin. DFT starts from a learned potential's guess (PET-MAD or PET-OMat) where that lies near the starting structure, and from the starting structure too where the guess goes far. A few collinear magnetic orders are tried wherever a moment survives, and the relaxation keeps the starting symmetry unless such an order lowers it. All this is at 0 K, for perfectly ordered crystals, without zero-point energy, spin–orbit coupling, a Hubbard U or long-range dispersion forces. VASP gives the energies, forces and stresses, and our own optimiser moves the atoms and the cell, with the stress corrected for the finite cutoff."}, "structure": {"cell": {"a": 5.876, "c": 10.959}, "sites": [["Cd", "4a", 0, 0, 0], ["Si", "4b", 0, 0, 0.5], ["As", "8d", 0.2873, 0.25, 0.125]], "relaxed_in": "PBEsol", "starting_structure": "a calculated one from the Materials Project", "before_relaxation": {"space_group": "I-42d", "cell": {"a": 5.915, "c": 10.983}, "sites": [["Cd", "4a", 0, 0, 0], ["Si", "4b", 0, 0, 0.5], ["As", "8d", 0.2907, 0.25, 0.125]]}}, "values": {"volume_Å3_per_atom": 23.64, "density_g_per_cm3": 5.1, "formation_energy_eV_per_atom": -0.107, "band_gap_eV": 0.61, "least_direct_gap_eV": 0.61, "magnetic_order": "none"}, "notes_on_the_results": {"notes": ["Relaxed CdSiAs₂: space group I-42d, 8 atoms in the primitive cell, 23.64 Å³ per atom, 5.10 g/cm³", "Neighbours: Cd has 4 As at 2.62 Å [CdAs₄ tetrahedron, angles 106 to 117°]. Si has 4 As at 2.37 Å [SiAs₄ tetrahedron]. As has 2 Si at 2.37 Å (116° apart) and 2 Cd at 2.62 Å.", "Formation energy: −0.107 eV per atom, from hcp Cd (space group P6_3/mmc), Si (space group Fd-3m) and grey As (space group R-3m).", "Magnetism: no moments survive from a start with parallel spins.", "Band gap (PBEsol): 0.61 eV, direct, at Γ."]}, "run_times": {"this_calculation": ["VASP, PBEsol single point, 3 runs (8 atoms): from 20 s (3×3×3 k-mesh, spin-polarised, light settings) to 30 s (128 k-points) on 16 vCPUs, summing to 76 s.", "The learned potential PET-OMat, finite-difference Hessian to precondition DFT's relaxation (8 atoms): 10 s on 4 vCPUs (AMD EPYC).", "VASP, PBEsol relaxation (8 atoms, 75 k-points, 3 steps): 43 s on 16 vCPUs (Intel Xeon).", "VASP, PBEsol single point with band energies (8 atoms, 5×5×5 k-mesh, bands at 73 k-points): 73 s on 16 vCPUs (AMD EPYC).", "Together these used 52 vCPU-minutes."]}}